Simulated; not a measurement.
{"formula": "ZrSiO4", "space_group": "I4_1/amd", "property": "the elastic constants, and the bulk, shear and Young's moduli", "method": {"name": "small strains, starting from the crystal as relaxed in SCAN", "program": "VASP 6.6.1", "run_in": "SCAN", "as_run": ["VASP strained the relaxed crystal, in SCAN."], "in_general": "The cell is strained slightly along each independent direction, its atoms are relaxed, and the elastic constants are read from the stresses, in the ground state's own method and magnetic order. The moduli are Hill's means for a dense polycrystal at 0 K. They say how a perfect crystal gives at first, and nothing of when it yields or breaks. Our DFT code, VASP or ABINIT gives the forces and stresses, and our own scripts fit the constants to them. Outside our DFT code they also relax the atoms, and they correct VASP's stress for its cutoff."}, "notes": ["VASP strained the relaxed crystal, in SCAN."], "structure": {"origin_choice": 2, "cell": {"a": 6.616, "c": 5.982}, "sites": [["Zr", "4a", 0, 0.75, 0.125], ["Si", "4b", 0, 0.25, 0.375], ["O", "16h", 0, 0.066, 0.196]], "relaxed_in": "SCAN", "starting_structure": "a measured one from the Crystallography Open Database"}, "values": {"bulk_modulus_in_GPa": 228, "shear_modulus_in_GPa": 103, "Young's_modulus_in_GPa": 269}, "notes_on_the_results": {"notes": ["Elastic constants in GPa (atoms relaxed under strains of about 1%, x along a and y in the plane of a and b): C₁₁ = 423, C₁₂ = 66.2, C₁₃ = 154, C₃₃ = 484, C₄₄ = 105, C₆₆ = 44.9.", "A polycrystal, by Hill's mean: bulk modulus 228 GPa, shear modulus 103 GPa, Young's modulus 269 GPa, Poisson's ratio 0.30."]}, "run_times": {"this_calculation": ["The learned potential PET-OMat, finite-difference Hessian to precondition DFT's relaxation, 5 runs (12 atoms): 10 to 11 s each on 4 vCPUs (AMD EPYC), summing to 52 s.", "VASP, SCAN relaxation in a fixed cell for the elastic constants, 4 runs (12 atoms, 144 k-points, 4 steps): 2.6 to 8.5 min each on 16 vCPUs, summing to 20 min.", "VASP, SCAN relaxation in a fixed cell for the elastic constants (12 atoms, 144 k-points, 2 steps): 4.0 min on 4 vCPUs (AMD EPYC).", "Together these used 5.7 vCPU-hours."]}}